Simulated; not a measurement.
{"formula": "RbVO2(SO4)", "space_group": "P2_12_12_1", "property": "orbital make-up of the electronic states", "method": {"name": "r²SCAN, with Löwdin's projections of the states", "program": "our DFT code", "known_error": "In our tests on 61 crystals, our DFT code and VASP agreed within 0.05 eV on a centre and 1 point on a share nine times in ten, but another choice of orbitals often changes a share by 10 to 60% of itself, and typically moves a centre by 0.1 eV, or by 0.3 for an early metal's d and 0.7 for a metal's p."}, "notes": ["Our DFT code projects the states on free atoms' orbitals, made orthogonal by Löwdin's method, and our own script averages over energy, so counts and shares are approximate.", "A shell's centre is the mean energy of the middle 80% of its filled states, over all its element's atoms, and its marks are the means around their 10% and 90% points. Its count includes its share of the bonds, so a formally empty shell has one too.", "What a shell has below the lowest energy that is counted, as in the 2s bands of N, O and F, is left out, so its count can be short.", "Energies are from the valence-band top, and states are counted down to −12 eV, or −17 for Rb 4p. A shell may have gaps between its marks, so its centre is a mean and needn't be a level. Weight in a distant band can pull a mark far out, and the centre too.", "The shares of the highest filled and the lowest empty state are means over any states that are degenerate with them. Those within 0.3 eV can differ, since a flatter band nearby can outweigh that state.", "The rest of the states lies in shells that aren't named, such as most elements' outer s, or in no orbital, as between the atoms. Most metals' empty p shells aren't projected on, so their neighbours' counts and shares take in part of that weight.", "These states are calculated without spin–orbit coupling, which would split Rb 4p.", "The remaining notes are on the crystal's structure and ground state.", "The gap in r²SCAN is typically 20 to 30% too narrow, by our tests."], "structure": {"cell": {"a": 5.52, "b": 8.927, "c": 10.956}, "sites": [["Rb", "4a", -0.0065, 0.1887, 0.3481], ["V", "4a", 0.0391, 0.1517, 0.9433], ["S", "4a", 0.0193, 0.5487, 0.7849], ["O", "4a", 0.047, 0.3891, 0.8029], ["O", "4a", 0.0335, 0.6387, 0.894], ["O", "4a", 0.0401, 0.9996, 0.0181], ["O", "4a", 0.1763, 0.7625, 0.4836], ["O", "4a", 0.2024, 0.6028, 0.6893], ["O", "4a", 0.2107, 0.0823, 0.7872]], "relaxed_in": "r²SCAN", "starting_structure": "a calculated one from the Materials Project"}, "values": {"filled_shells": {"Rb 4p": {"electrons_per_atom": 6.0, "centre_eV": -7.88, "lower_mark_eV": -8.1, "upper_mark_eV": -7.5}, "V 3d": {"electrons_per_atom": 2.9, "centre_eV": -3.18, "lower_mark_eV": -5.0, "upper_mark_eV": -1.7}, "S 3p": {"electrons_per_atom": 1.2, "centre_eV": -5.91, "lower_mark_eV": -6.6, "upper_mark_eV": -3.3}, "O 2p": {"electrons_per_atom": 4.8, "centre_eV": -2.52, "lower_mark_eV": -6.0, "upper_mark_eV": -0.3}}, "shares_within_0.3_eV_of_the_valence_band_top_percent": {"O 2p": 99, "the rest": 1}, "shares_within_0.3_eV_of_the_conduction_band_bottom_percent": {"V 3d": 88, "O 2p": 10, "the rest": 2}, "shares_of_the_highest_filled_state_percent": {"O 2p": 99, "the rest": 1}, "shares_of_the_lowest_empty_state_percent": {"V 3d": 91, "O 2p": 7, "the rest": 2}}, "ground_state": {"method": "r²SCAN", "program": "our DFT code", "energy_above_hull_meV_per_atom": 0, "magnetic_order": "none"}, "notes_on_the_results": {"notes": ["The highest energy at which Rb 4p holds most of the states is −7.60 eV, and the next band begins 1.05 eV above that."]}, "run_times": {"this_property": ["Our DFT code, r²SCAN single point with density of states (36 atoms, 45 k-points, 350-point k-mesh for the density of states): 1.9 min on 16 vCPUs (AMD EPYC)."]}}